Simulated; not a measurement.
{"formula": "Ca3Pt3Ga8", "space_group": "Immm", "property": "electric field gradients and quadrupole couplings", "method": {"name": "r²SCAN", "program": "dft", "known_error": "These runs use's own PAW data, which differ from the ground state's."}, "notes": ["The gradients are for atoms at rest. Vzz is the tensor's principal value of largest size. A coupling is the size of eQVzz/h, for the isotope's tabulated quadrupole moment Q (Stone, IAEA, INDC(NDS)-0833, 2021). A site's number counts its element's sites in the structure's order.", "Spin–orbit coupling is left out, which can move the gradients at and beside Pt. In our tests it moved some heavy elements' by next to nothing, and Bi's in Bi₂Se₃ by over half."], "caution": "Some of these results are doubtful; see the notes after them.", "structure": {"cell": {"a": 4.243, "b": 9.863, "c": 12.497}, "sites": [["Ca", "2a", 0, 0, 0], ["Ca", "4i", 0, 0, 0.3286], ["Pt", "2d", 0.5, 0, 0.5], ["Pt", "4h", 0, 0.2407, 0.5], ["Ga", "8l", 0, 0.2845, 0.1219], ["Ga", "8l", 0, 0.3657, 0.3228]], "relaxed_in": "r²SCAN", "starting_structure": "a calculated one from the Alexandria database"}, "values": {"sites": {"Ca1": {"Vzz_1e21_V_per_m2": -1.67, "asymmetry": 0.16, "isotope": "43Ca", "quadrupole_coupling_size_MHz": 1.65, "highest_NQR_line_MHz": 0.352}, "Ca2": {"Vzz_1e21_V_per_m2": 1.37, "asymmetry": 0.06, "isotope": "43Ca", "quadrupole_coupling_size_MHz": 1.35, "highest_NQR_line_MHz": 0.289}, "Pt1": {"Vzz_1e21_V_per_m2": 11.2, "asymmetry": 0.6, "Vzz_axis": "along a"}, "Pt2": {"Vzz_1e21_V_per_m2": 11.7, "asymmetry": 0.87, "Vzz_axis": "along b"}, "Ga1": {"Vzz_1e21_V_per_m2": -1.96, "asymmetry": 0.54, "isotope": "69Ga", "quadrupole_coupling_size_MHz": 8.09, "highest_NQR_line_MHz": 4.23}, "Ga2": {"Vzz_1e21_V_per_m2": -7.16, "asymmetry": 0.2, "isotope": "69Ga", "quadrupole_coupling_size_MHz": 29.6, "highest_NQR_line_MHz": 14.9}}}, "ground_state": {"method": "r²SCAN", "program": "dft", "energy_above_hull_meV_per_atom": 58, "magnetic_order": "none"}, "notes_on_the_results": {"notes": ["By Löwdin's projections in the DFT code, Pt1's d orbitals hold 9.08 electrons, and dxy + dx²−y² − (dxz + dyz)/2 − dz² is −0.14, with z along the axis of Vzz; Pt2's d orbitals hold 9.03 electrons, and dxy + dx²−y² − (dxz + dyz)/2 − dz² is −0.14, with z along the axis of Vzz. These counts move charge from anions to cations, so they compare only between sites with like neighbours, and to about 0.03 electron. A positive imbalance makes Vzz more positive, but uneven p orbitals, which aren't counted, often outweigh it.", "The gradient at Pt1 and Pt2 is what is left of large parts that cancel.", "At Ca1, Ca2, Ga1 and Ga2, a coarser mesh of k-points may change the gradient by up to a quarter, or by 0.04 × 10²¹ V/m² where it is small.", "We haven't compared a gradient at Pt1 and Pt2 with measurement, so the known error doesn't cover it.", "Where the asymmetry is near 1, Vzz's sign and axis say little.", "The remaining notes are on the crystal's structure and ground state.", "Another structure of this formula, one from Alexandria in space group C2/m, lies 29 meV per atom below the crystal."]}, "run_times": {"this_property": ["r²SCAN single point with electric field gradients (14 atoms, 675 k-points): 88 s on 4 vCPUs (Intel Xeon).", "r²SCAN single point with electric field gradients on a coarser k-mesh as a check (14 atoms, 375 k-points): 2.4 min on 4 vCPUs (Intel Xeon).", "r²SCAN single point (14 atoms, 375 k-points): 14 s on 16 vCPUs (Intel Xeon).", "Together these used 19 vCPU-minutes."]}}